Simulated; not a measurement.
{"formula": "Co2TiGa", "space_group": "Fm-3m", "property": "the formation energy and the cohesive energy", "method": {"name": "the RPA on formation and cohesion, starting from the crystal as relaxed in r²SCAN", "program": "VASP 6.6.1", "as_run": ["VASP calculated the energy by the RPA, with exact exchange, on r²SCAN's orbitals, for the structure that r²SCAN relaxed, and moved no atom."], "by_quantity": ["formation energy: RPA; from ferromagnetic hcp Co and hcp Ti", "cohesive energy: RPA"], "in_general": "Exact exchange plus correlation in the random-phase approximation (RPA), on r²SCAN's orbitals, for the relaxed crystal, its elements and most free atoms, without vibrations. It takes metals and magnets. In our tests it missed 41 measured formation enthalpies by 0.05 eV per atom on average, and r²SCAN by 0.07. Twelve light insulators' cohesive energies were 0.1 to 0.4 eV per atom below the measurements in Goldzak et al. (2022). VASP gives the exchange and correlation energies. In a second check, our DFT code repeats them for the crystal and most elements, but no free atom. Our own scripts combine and extrapolate runs with several cutoffs, k-meshes, boxes and frozen cores.", "caveats": ["In our two tests on magnetic alloys the RPA was no surer than r²SCAN: both came within 0.02 eV per atom of CoPt's measured formation enthalpy, and bound FePt about 0.1 too strongly.", "The error is judged from the changes with the k-mesh and from tests against a second program. The cohesive energy's error also has an allowance for the free atoms, which is largest, and partly a guess, for an open d shell. Both errors leave out the RPA's own error.", "The RPA's orbitals, r²SCAN's and not PBEsol's, were chosen here partly because they matched measured energies and volumes slightly better, in tests that may have included this crystal."]}, "notes": ["VASP calculated the energy by the RPA, with exact exchange, on r²SCAN's orbitals, for the structure that r²SCAN relaxed, and moved no atom.", "In our two tests on magnetic alloys the RPA was no surer than r²SCAN: both came within 0.02 eV per atom of CoPt's measured formation enthalpy, and bound FePt about 0.1 too strongly.", "The energy of Co₂TiGa is raised by an estimated 0.03 eV per atom, in step with its pure elements' when their magnetism is taken from PBEsol's orbitals, which give truer moments.", "Each code has its own such shift, which cancels in a formation energy as far as the atoms keep their elements' moments.", "The exact exchange has a correction for the frozen outer core of Ga, from separate runs with and without those shells in the valence.", "The error is judged from the changes with the k-mesh and from tests against a second program. The cohesive energy's error also has an allowance for the free atoms, which is largest, and partly a guess, for an open d shell. Both errors leave out the RPA's own error. The calculations went as far as 48 k-points for Co₂TiGa, with reduced cutoffs on the finest mesh."], "structure": {"cell": {"a": 5.817}, "sites": [["Co", "8c", 0.25, 0.25, 0.25], ["Ti", "4a", 0, 0, 0], ["Ga", "4b", 0.5, 0.5, 0.5]], "relaxed_in": "r²SCAN", "starting_structure": "a measured one from the Crystallography Open Database"}, "values": {"formation_energy_by_the_RPA_in_eV_per_atom": "-0.42 (from ferromagnetic hcp Co and hcp Ti)", "cohesive_energy_by_the_RPA_in_eV_per_atom": 4.36}, "notes_on_the_results": {"notes": ["Formation energy by the RPA: −0.42 ± 0.05 eV per atom, from ferromagnetic hcp Co (space group P6_3/mmc), hcp Ti (space group P6_3/mmc) and α-Ga (space group Cmce), whose energies were found beforehand. r²SCAN makes the moments of metallic Co too large, so the magnetic part of its energy is the RPA's on PBEsol's orbitals, which in VASP raises the metal's energy by 0.09 eV for each Co atom. Solid Co, Ti and Ga are as r²SCAN+rVV10 relaxed them.", "r²SCAN itself gives a formation energy of −0.509 eV per atom, from ferromagnetic fcc Co (space group Fm-3m, lower in r²SCAN than its usual form) and ω-Ti (space group P6/mmm, lower in r²SCAN than its usual form). From the RPA's forms of the elements it would give about −0.53.", "Cohesive energy by the RPA: 4.36 ± 0.34 eV per atom, from free atoms, without zero-point motion. For comparison, it gives 4.2 ± 0.6 for ferromagnetic hcp Co, 4.6 ± 0.6 for hcp Ti and 2.72 for α-Ga, in eV per atom.", "r²SCAN itself gives a cohesive energy of 4.75 eV per atom. On the same structure as the RPA, exact exchange alone gives −3.0 eV per atom, so that without correlation the crystal wouldn't be bound.", "Co₂TiGa was run with spin, in the magnetic order that it was relaxed in, and r²SCAN's orbitals give it up to 1.2 μB on an atom."], "on_the_method": {"uncertainty_of_the_calculation": {"formation energy": "0.05 eV per atom", "cohesive energy": "0.34 eV per atom"}}}, "run_times": {"this_calculation": ["Choice of k-meshes: 1 s on 4 vCPUs (AMD EPYC).", "VASP, r²SCAN ground state, 2 runs (8 atoms, spin-polarised): 45 s (2×2×2 k-mesh) and 40 min (3,888 k-points) on 16 vCPUs (AMD EPYC).", "VASP, RPA@r²SCAN total energy with its ground state (8 atoms, 2×2×2 k-mesh, 540 eV cutoff, all bands, 360 eV response cutoff, spin-polarised): 88 min on 32 vCPUs (AMD EPYC).", "VASP, EXX@r²SCAN energy with its ground state, 2 runs (8 atoms, 18 k-points, spin-polarised): 3.2 to 4.2 min each on 16 vCPUs (AMD EPYC).", "VASP, RPA@r²SCAN total energy at reduced cutoffs with its ground state (8 atoms, 2×2×2 k-mesh, 400 eV cutoff, bands to 220 eV, 150 eV response cutoff, spin-polarised): 4.0 min on 16 vCPUs (AMD EPYC).", "VASP, RPA@r²SCAN total energy at reduced cutoffs with its ground state, 2 runs (8 atoms, 400 eV cutoff, bands to 220 eV, 150 eV response cutoff, spin-polarised): 6.7 min (3×3×3 k-mesh) and 35 min (48 k-points) on 32 vCPUs (AMD EPYC).", "Together these used 83 vCPU-hours."]}}